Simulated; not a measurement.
{"material": "amorphous Sb₅₀Ge₁₃Te₂₀Se₁₇", "family": "selector and phase-change alloys", "design": {"base": "Sb", "second": "Ge", "second_percent": 13, "third": "Se", "third_percent": 17, "fourth": "Te", "fourth_percent": 20}, "nominal_atomic_percent": {"Ge": 13.0, "Sb": 50.0, "Se": 17.0, "Te": 20.0}, "method": "One cell of this glass, which learned potentials quenched from the melt and DFT then relaxed. One cell's values scatter about the glass's. The melts were cooled under a load, which was chosen to bring six trial glasses near their measured densities. So fast a quench leaves more disorder than a real glass has, and the composition may really crystallise or unmix. VASP then calculated the cells in r²SCAN+rVV10 at one k-point, without spin. A cell counts as relaxed if no force is over 0.15 eV/Å. A learned potential proposes how the ions follow a strain or a field, and directions in which it slides are pinned. That can leave one cell's modulus a fifth too high. The moduli are Voigt's averages, an upper bound. Neighbours are counted within 0.4 Å of the sum of their covalent radii but not across four-membered rings, and their means are over the atoms. The mean bond length averages each kind of bond's median. The formation energy is from the elements' crystals and molecules, whose runs had their own cutoff and k-meshes, with no correction. The electrons' responses are plain r²SCAN's. The spectrum is of independent electrons on a finer mesh, with the empty bands raised by HSE06's shift. Tauc's line is fitted where α is 100,000 to 400,000 per cm. The index is at 1550 nm, from that spectrum alone. The index leaves out the defects' absorption, below the Tauc gap or under 0.25 eV in r²SCAN. A nearly gapless cell's index can be a fifth from the others'.", "check_against_measurements": {"summary": "Against measurements on chalcogenide films and glasses, this method's mean error, and its root-mean-square error in a change, were: density 3% low and 4% (32 cases, and 1 with no value); Young's modulus 14% low and 20% (32 cases); index 7% high and 11% (18 cases); dielectric constant κ 4% high and 24% (8 cases, and 2 with no value); Tauc gap 22% low and 29% (27 cases). Over amorphous materials of all sorts, they were 1% high and 2% for 50 bond lengths, and 1% high and 13% for 53 coordination numbers. Between like materials the Tauc gap did no better than predicting no change. There were too few cases to judge dielectric constant κ. No formation energy or thermal conductivity was compared.", "properties": {"density": {"bar": "met", "least_change_taken_as_resolved": "10%"}, "Young's modulus": {"bar": "missed, with an error in a change of 20%, against a bar of 13% and 44% for predicting no change", "least_change_taken_as_resolved": "22%"}, "refractive index": {"bar": "missed, with an error in a change of 11%, against a bar of 3.5% and 22% for predicting no change", "least_change_taken_as_resolved": "13%"}, "mean bond length": {"bar": "missed, with an error in a change of 2.7% among films, against a bar of 2% and 22% for predicting no change", "least_change_taken_as_resolved": "4%"}, "mean coordination number": {"bar": "missed, with an error in a change of 13% (15% among films), against a bar of 10% and 69% for predicting no change", "least_change_taken_as_resolved": "17%"}}, "failed": {"Tauc gap, between like materials": "an error in a change of 29%, against a bar of 9% and 24% for predicting no change"}}, "atoms_in_the_cell": {"Ge": 13, "Sb": 50, "Se": 17, "Te": 20}, "density_g_per_cm3": 5.72, "youngs_modulus_gpa": 30.053, "mean_coordination": 2.88, "mean_bond_length_angstrom": 2.769, "formation_energy_ev_per_atom": 0.003, "bulk_modulus_gpa": 22.426, "shear_modulus_gpa": 11.77, "failures": [], "structure_from_the_learned_potential": {"cubic_cell_side_angstrom": 14.595, "positions_angstrom": {"Ge": [[13.825, 9.628, 2.08], [11.577, 2.225, 2.01], [4.698, 11.095, 4.649], [3.476, 4.743, 6.387], [0.209, 2.949, 4.217], [2.967, 5.077, 2.622], [4.159, 8.156, 2.617], [7.155, 12.135, 7.257], [2.56, 8.219, 10.541], [0.355, 4.314, 7.833], [1.606, 4.936, 4.733], [3.6, 3.035, 1.346], [6.745, 6.161, 1.48]], "Sb": [[9.235, 0.196, 14.526], [1.892, 11.791, 9.559], [0.752, 11.605, 5.885], [12.351, 6.011, 13.334], [3.839, 0.72, 2.694], [4.946, 2.81, 11.759], [2.42, 8.684, 7.925], [10.921, 12.771, 8.944], [8.194, 0.948, 6.601], [3.549, 5.827, 11.275], [2.406, 7.071, 0.821], [12.697, 3.001, 5.859], [7.28, 12.208, 2.707], [12.31, 3.065, 13.075], [10.866, 1.111, 11.451], [6.469, 11.646, 13.105], [12.083, 6.166, 10.484], [14.557, 13.286, 8.08], [0.949, 12.378, 14.295], [7.051, 3.045, 4.874], [14.149, 13.367, 3.895], [10.928, 7.92, 1.49], [3.243, 13.885, 10.978], [5.025, 6.842, 13.543], [2.703, 10.051, 13.871], [11.011, 9.273, 10.911], [10.806, 7.183, 6.707], [1.587, 0.697, 4.562], [5.781, 2.363, 9.013], [14.252, 11.164, 11.263], [10.285, 2.761, 4.221], [9.705, 4.58, 7.509], [7.101, 8.774, 12.887], [13.729, 3.75, 10.271], [7.698, 0.428, 10.075], [9.806, 9.932, 3.297], [4.863, 11.504, 0.893], [1.329, 1.387, 10.657], [4.114, 0.07, 8.337], [0.22, 7.251, 4.956], [9.926, 14.526, 4.437], [12.693, 10.45, 8.867], [1.397, 1.152, 7.728], [8.546, 7.86, 4.945], [2.226, 2.548, 13.559], [4.712, 7.159, 6.864], [9.273, 5.437, 10.267], [6.761, 9.123, 10.044], [6.849, 4.64, 12.924], [14.271, 1.316, 14.41]], "Se": [[9.214, 8.34, 9.239], [12.441, 10.026, 0.258], [3.213, 9.044, 4.626], [3.897, 10.031, 11.429], [8.958, 2.942, 11.329], [6.424, 12.683, 9.433], [6.179, 9.21, 1.873], [10.207, 3.074, 0.25], [14.551, 7.308, 2.024], [7.327, 5.031, 6.507], [9.486, 11.663, 7.018], [3.135, 12.607, 5.843], [2.684, 4.198, 8.6], [4.486, 2.675, 5.551], [5.116, 6.034, 3.453], [6.423, 13.836, 5.734], [6.09, 10.159, 6.544]], "Te": [[9.054, 5.916, 2.949], [13.89, 3.595, 1.826], [11.665, 14.233, 1.406], [9.782, 11.84, 11.374], [3.265, 14.132, 0.086], [11.966, 1.934, 9.006], [12.366, 5.829, 4.706], [5.909, 6.461, 9.45], [13.902, 14.429, 11.819], [7.459, 0.411, 2.217], [1.132, 5.091, 12.918], [6.411, 0.42, 12.665], [12.465, 9.955, 4.344], [9.708, 7.026, 13.681], [0.062, 7.096, 7.941], [1.452, 11.052, 2.191], [12.426, 14.509, 5.906], [0.325, 8.428, 11.871], [6.262, 3.441, 0.893], [8.769, 11.818, 0.22]]}}, "structure_relaxed_by_dft": {"cubic_cell_side_angstrom": 14.693, "positions_angstrom": {"Ge": [[13.89, 9.856, 1.642], [11.714, 2.474, 2.082], [4.446, 11.267, 4.784], [3.441, 4.924, 6.459], [0.256, 3.087, 4.262], [2.917, 5.248, 2.59], [4.145, 8.368, 2.647], [6.846, 12.239, 7.245], [2.64, 8.066, 10.438], [0.515, 3.724, 7.924], [1.605, 5.127, 4.725], [3.623, 3.108, 1.538], [6.661, 6.447, 1.562]], "Sb": [[9.286, 0.347, 14.665], [1.564, 11.556, 9.635], [0.498, 11.799, 5.897], [12.632, 6.111, 13.187], [4.036, 1.01, 3.162], [4.861, 2.703, 11.862], [2.449, 8.749, 7.856], [10.437, 12.638, 8.551], [8.046, 0.999, 6.69], [3.737, 5.79, 11.303], [2.429, 7.253, 0.74], [12.799, 3.223, 5.885], [7.903, 12.456, 2.695], [12.456, 3.087, 13.239], [10.991, 1.09, 11.69], [6.075, 11.527, 13.554], [12.319, 6.021, 10.331], [14.158, 12.995, 8.367], [1.666, 12.247, 13.475], [7.023, 3.169, 4.966], [14.195, 13.818, 3.98], [11.143, 7.533, 1.402], [3.294, 13.588, 10.874], [5.144, 6.944, 13.605], [3.558, 10.061, 13.606], [11.455, 9.424, 10.577], [10.953, 7.197, 6.773], [1.634, 0.875, 4.869], [5.845, 2.315, 9.066], [14.424, 10.934, 11.812], [10.387, 2.935, 4.297], [9.813, 4.573, 7.57], [7.302, 8.862, 13.148], [13.906, 3.557, 10.335], [7.719, 0.472, 10.266], [9.902, 9.678, 2.921], [5.252, 11.705, 1.625], [1.424, 1.048, 11.011], [3.978, 0.178, 8.351], [0.198, 7.412, 5.078], [10.004, 0.122, 4.502], [12.364, 10.545, 8.056], [1.143, 0.99, 8.141], [8.712, 7.981, 5.01], [2.452, 2.316, 13.863], [4.8, 7.223, 6.868], [9.469, 5.382, 10.347], [7.113, 9.353, 10.278], [6.758, 4.55, 13.124], [14.342, 1.27, 14.632]], "Se": [[9.402, 8.181, 9.352], [12.372, 9.529, 14.583], [2.876, 9.38, 4.389], [4.084, 9.894, 11.051], [9.035, 2.894, 11.511], [6.427, 12.816, 9.495], [6.364, 9.234, 2.474], [10.404, 3.345, 0.305], [0.126, 7.622, 2.032], [7.396, 5.055, 6.696], [9.006, 11.306, 6.874], [2.853, 12.819, 5.958], [2.783, 4.313, 8.679], [4.476, 2.84, 5.705], [5.006, 6.179, 3.515], [6.352, 13.966, 5.631], [5.456, 10.376, 6.901]], "Te": [[8.922, 5.953, 3.054], [14.052, 3.756, 1.852], [11.733, 14.566, 1.559], [9.64, 11.574, 11.105], [3.667, 14.257, 0.778], [12.044, 1.756, 9.177], [12.449, 5.971, 4.64], [6.021, 6.716, 9.445], [13.902, 14.366, 12.224], [7.577, 0.561, 2.236], [1.467, 4.946, 13.19], [6.308, 0.377, 12.782], [12.478, 10.32, 3.878], [9.928, 6.864, 13.603], [0.072, 7.24, 7.954], [0.985, 11.757, 1.516], [12.436, 0.017, 6.058], [0.553, 8.214, 12.008], [6.246, 3.612, 1.035], [9.19, 12.141, 0.192]]}}, "run_times": ["melt and quench on a learned NEP in LAMMPS, and an anneal on PET-MAD-S 1.6, 6 runs (100 atoms): 942 to 1,284 s each on 4 vCPUs (AMD EPYC, Intel Xeon).", "r²SCAN+rVV10 relaxation in VASP, 6 runs (100 atoms): 536 to 2,963 s each on 16 vCPUs (AMD EPYC, Intel Xeon).", "r²SCAN response to a field in VASP, with no result, 2 runs: 76 to 105 s each on 16 vCPUs (AMD EPYC, Intel Xeon).", "r²SCAN+rVV10 elastic constants in VASP, 6 runs (100 atoms): 945 to 1,601 s each on 16 vCPUs (AMD EPYC, Intel Xeon).", "HSE06 levels in VASP, 4 runs (100 atoms): 183 to 503 s each on 16 vCPUs (AMD EPYC, Intel Xeon).", "r²SCAN optical spectrum in VASP, 4 runs (100 atoms): 439 to 1,228 s each on 16 vCPUs (AMD EPYC, Intel Xeon).", "r²SCAN response to a field in VASP, 2 runs (100 atoms): 3,239 to 5,420 s each on 16 vCPUs (AMD EPYC, Intel Xeon).", "r²SCAN+rVV10 force constants in VASP (100 atoms): 636 s on 16 vCPUs (Intel Xeon)."]}